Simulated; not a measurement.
{"series": "HfO2 with 2n Y on cation sites and n anion vacancies, in a cell of 32 formula units, as a (001) film at 0% strain", "what_changes": "the number n", "about": "These values are gathered from the members' own records, and the series may have further members that aren't given here. A pair of members is compared in the methods that have both. The methods disagree on it if two put it in opposite orders, each by more than any stated margin, and it's otherwise too close to tell if one is within that margin. Signs are counted likewise. A percentage is null where the mean size is within the margin. Agreement between methods doesn't show that they're right.", "quantities": [{"quantity": "the monoclinic (P2₁/c) phase's energy over that of the polar phase in the film's named orientation, in meV per formula unit"}, {"quantity": "the tetragonal (P4₂/nmc) phase's energy over that of the polar phase in the film's named orientation, in meV per formula unit"}, {"quantity": "the best-oriented polar phase's energy over that of the polar phase in the film's named orientation, in meV per formula unit"}, {"quantity": "the polar phase's gap, in eV", "methods_and_checks": ["DFT, from structures that the learned potential PET-MAD proposed. Each semilocal functional has its own relaxations, and any other method is a single point on those of r²SCAN+rVV10. A film is a bulk cell, strained from its own composition's stress-free polar phase. The gap counts a defect's level. The nearest checks against measurements follow. The HSE06 gap, against a film of Hf0.5Zr0.5O2: 6% too high on 1 value (mark 10%). This met our marks."], "agreement": {"margin": 0.03, "all methods": {"on_each_pair's_order": {"agree": 3, "disagree": 0}}, "r²SCAN against r²SCAN+rVV10": {"on_each_pair's_order": {"agree": 3, "disagree": 0}, "mean_difference": 0.05, "mean_absolute_difference_as_percent_of_the_mean_size": 1.1}, "PBEsol against r²SCAN+rVV10": {"on_each_pair's_order": {"agree": 3, "disagree": 0}, "mean_difference": -0.48, "mean_absolute_difference_as_percent_of_the_mean_size": 11.0}, "LDA against r²SCAN+rVV10": {"on_each_pair's_order": {"agree": 3, "disagree": 0}, "mean_difference": -0.497, "mean_absolute_difference_as_percent_of_the_mean_size": 11.4}, "HSE06 against r²SCAN+rVV10": {"on_each_pair's_order": {"agree": 3, "disagree": 0}, "mean_difference": 1.14, "mean_absolute_difference_as_percent_of_the_mean_size": 26.2}}}, {"quantity": "the barrier to uniform reversal by the tetragonal structure, in meV per formula unit"}, {"quantity": "the barrier to uniform reversal across the cation planes, in meV per formula unit"}, {"quantity": "the barrier on the lowest free path found, in meV per formula unit"}, {"quantity": "the polarisation that reverses by the tetragonal structure, in μC/cm²", "methods_and_checks": ["DFT, from structures that the learned potential PET-MAD proposed. Each semilocal functional has its own relaxations, and any other method is a single point on those of r²SCAN+rVV10. A film is a bulk cell, strained from its own composition's stress-free polar phase. The nearest checks against measurements follow, for r²SCAN+rVV10. The polarisation by the tetragonal route, against spontaneous ones inferred from Y-doped HfO2 films: 12% off on 3 values (mark 20%). This met our marks. That polarisation, against √3 times the remanent one of (111) HfO2 films with Ce, Y or Zr: 2.1 times as large on 5 values (mark 20%); the changes are 46% off; 2 of 2 go the right way. This missed our marks. A remanent value counts only the part of a film that is polar and switches."], "agreement": {"margin": 0.3, "all methods": {"on_each_pair's_order": {"agree": 3, "disagree": 0}}, "r²SCAN against r²SCAN+rVV10": {"on_each_pair's_order": {"agree": 3, "disagree": 0}, "mean_difference": -1.4, "mean_absolute_difference_as_percent_of_the_mean_size": 3.0}, "PBEsol against r²SCAN+rVV10": {"on_each_pair's_order": {"agree": 3, "disagree": 0}, "mean_difference": 0.5, "mean_absolute_difference_as_percent_of_the_mean_size": 1.1}, "LDA against r²SCAN+rVV10": {"on_each_pair's_order": {"agree": 3, "disagree": 0}, "mean_difference": 2.23, "mean_absolute_difference_as_percent_of_the_mean_size": 4.8}}}, {"quantity": "the polarisation that reverses across the cation planes, in μC/cm²", "methods_and_checks": ["DFT, from structures that the learned potential PET-MAD proposed. Each semilocal functional has its own relaxations, and any other method is a single point on those of r²SCAN+rVV10. A film is a bulk cell, strained from its own composition's stress-free polar phase. The nearest checks against measurements follow, for r²SCAN+rVV10. The polarisation by the tetragonal route, against spontaneous ones inferred from Y-doped HfO2 films: 12% off on 3 values (mark 20%). This met our marks. That polarisation, against √3 times the remanent one of (111) HfO2 films with Ce, Y or Zr: 2.1 times as large on 5 values (mark 20%); the changes are 46% off; 2 of 2 go the right way. This missed our marks. A remanent value counts only the part of a film that is polar and switches."], "agreement": {"margin": 0.3, "all methods": {"on_each_pair's_order": {"agree": 3, "disagree": 0}}, "r²SCAN against r²SCAN+rVV10": {"on_each_pair's_order": {"agree": 3, "disagree": 0}, "mean_difference": 0.867, "mean_absolute_difference_as_percent_of_the_mean_size": 1.3}, "PBEsol against r²SCAN+rVV10": {"on_each_pair's_order": {"agree": 3, "disagree": 0}, "mean_difference": -0.333, "mean_absolute_difference_as_percent_of_the_mean_size": 0.5}, "LDA against r²SCAN+rVV10": {"on_each_pair's_order": {"agree": 3, "disagree": 0}, "mean_difference": -0.167, "mean_absolute_difference_as_percent_of_the_mean_size": 0.9}}}]}